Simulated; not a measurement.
{"formula": "ZrTi2InC", "space_group": "P4/mmm", "property": "relaxed structure and formation energy", "method": {"name": "r²SCAN", "program": "dft", "known_error": "On alloys and other crystals with few anions or none in our tests, it missed measured formation enthalpies by 0.05 eV per atom and volumes by 1.5% on average. Its competing phases and elements may have used any of our builds. Put on one zero, their energies agreed within 0.13 meV per atom in nine of ten, but about one magnetic run in fifty ended in another state."}, "notes": ["A learned potential took the relaxation's first steps, and DFT finished it. No distortion of lower symmetry was looked for, except any that an order of spins or orbitals brings, so the crystal may be unstable against one.", "The hull is built from a list of measured and predicted phases of these elements, in the same method. Most of those were relaxed by a learned potential and then loosely by DFT, which in a few left the potential's cell as it was.", "In our tests the cohesive energies of 22 transition metals missed by 0.4 eV per atom on average, and a compound carries its elements' errors in proportion.", "The states at the Fermi level are averaged over about 0.1 eV.", "Our list of phases has no other structure of this formula, so none was compared."], "caution": "Some of these results are doubtful; see the notes after them.", "values": {"formation_energy_eV_per_atom": -0.631, "energy_above_hull_meV_per_atom": 27, "cohesive_energy_eV_per_atom": 5.65, "band_gap_eV": 0.0, "states_at_fermi_level_per_eV_per_atom": 0.45, "unenhanced_sommerfeld_coefficient_mJ_per_K2_per_mol_of_atoms": 1.05, "density_g_per_cm3": 6.29, "volume_Å3_per_atom": 16.57, "magnetic_order": "ferromagnetic", "kind_of_order_is_decided_in_this_method": false, "net_moment_μB_per_formula_unit": 1.04, "dimensions_of_bonding": 3, "is_polar": false, "nearest_neighbours_Å": {"Ti–C": 2.13, "Zr–C": 2.29, "Zr–In": 3.01}, "neighbours": {"Zr": "2 C at 2.29 Å (180° apart), 4 In at 3.01 Å and 8 Ti at 3.13 Å", "Ti": "2 C at 2.13 Å (180° apart), 4 Ti at 3.01 Å, 4 Zr at 3.13 Å and 4 In at 3.13 Å", "In": "4 Zr at 3.01 Å and 8 Ti at 3.13 Å [cuboctahedron]", "C": "4 Ti at 2.13 Å and 2 Zr at 2.29 Å [CTi₄Zr₂ octahedron]"}, "lowest_mixture_of_other_formulas": [{"formula": "Ti3InC", "space_group": "Pm-3m", "share_of_atoms": 0.583, "formation_energy_eV_per_atom": -0.645, "structure_is_from": "the Materials Project"}, {"formula": "Zr2InC", "space_group": "P6_3/mmc", "share_of_atoms": 0.2, "formation_energy_eV_per_atom": -0.832, "structure_is_from": "the Materials Project"}, {"formula": "Zr3In", "space_group": "Pm-3m", "share_of_atoms": 0.133, "formation_energy_eV_per_atom": -0.298, "structure_is_from": "the Materials Project"}, {"formula": "Ti3C2", "space_group": "Fddd", "share_of_atoms": 0.083, "formation_energy_eV_per_atom": -0.903, "structure_is_from": "Alexandria"}], "energy_above_that_mixture_meV_per_atom": 27}, "structure": {"cell": {"a": 4.25, "c": 4.585}, "sites": [["Zr", "1a", 0, 0, 0], ["Ti", "2e", 0, 0.5, 0.5], ["In", "1c", 0.5, 0.5, 0], ["C", "1b", 0, 0, 0.5]], "relaxed_in": "r²SCAN", "before_relaxation": {"source": "a calculated one from the Alexandria database", "space_group": "P4/mmm", "cell": {"a": 4.277, "c": 4.567}, "sites": [["Zr", "1a", 0, 0, 0], ["Ti", "2e", 0, 0.5, 0.5], ["In", "1c", 0.5, 0.5, 0], ["C", "1b", 0, 0, 0.5]]}}, "notes_on_the_results": {"notes": ["The formation energy is relative to ω-Zr (lower in r²SCAN than its usual form), ω-Ti (lower in r²SCAN than its usual form), tetragonal In and graphite.", "The magnetic order is undecided, since the lowest states are too close to rank with confidence. DFT often gives a metal weak moments that the real one lacks, so this one's may not be real."]}, "run_times": {"relaxation_and_ground_state": ["The learned potential PET-MAD, first guess at the structure, which DFT may not use (5 atoms): 10 s on 4 vCPUs (Intel Xeon).", "r²SCAN single point, 15 runs: from 7 s (5 atoms, 360 k-points, light settings) to 43 s (10 atoms, 512 k-points, spin-polarised) on 4 vCPUs (AMD EPYC), summing to 4.5 min.", "r²SCAN single point (10 atoms, 512 k-points, spin-polarised): 14 s on 16 vCPUs (AMD EPYC).", "r²SCAN relaxation (5 atoms, 490 k-points, spin-polarised, 4 steps): 17 s on 4 vCPUs (AMD EPYC).", "r²SCAN relaxation, 2 runs (10 atoms, 216 k-points, spin-polarised, 4 steps): 12 to 13 s each on 16 vCPUs (AMD EPYC).", "r²SCAN single point with band energies (5 atoms, 1,024 k-points, bands at 249 k-points, spin-polarised): 11 s on 16 vCPUs (AMD EPYC).", "Together these used 33 vCPU-minutes."]}}